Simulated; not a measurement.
{"formula": "Ca2AgGe2", "space_group": "C2/m", "property": "plasma frequency and Fermi velocity", "method": {"name": "r²SCAN", "program": "The DFT code and BoltzTraP2 26.3.1", "known_error": "In our tests on 28 metals, its plasma frequencies missed the measured ones by 13% in the median and were mostly too high, most of all in the magnets Fe and FeSn, at 1.7 and 2.6 times the measured."}, "notes": ["BoltzTraP2 interpolated the bands from 707 irreducible k-points. The sums over the Fermi surface are at 300 K, without spin–orbit coupling. The plasma frequency is Drude's, unscreened. All electrons are taken to have one mean free path λ, which isn't calculated. Correlations that make electrons heavier are left out."], "structure": {"cell": {"a": 10.843, "b": 4.482, "c": 10.698, "beta": 118.26}, "sites": [["Ca", "4i", 0.016, 0, 0.3299], ["Ca", "4i", 0.1864, 0, 0.1055], ["Ag", "4i", 0.2727, 0, 0.6515], ["Ge", "4i", 0.3699, 0, 0.437], ["Ge", "4i", 0.4803, 0, 0.1091]], "relaxed_in": "r²SCAN", "starting_structure": "a calculated one from the Alexandria database"}, "values": {"plasma_frequency_eV": 3.14, "rms_fermi_velocity_1e5_m_per_s": 5.17, "resistivity_times_mean_free_path_1e-16_ohm_m2": 26.8, "lowest_plasma_frequency_eV": 2.17, "highest_plasma_frequency_eV": 3.86, "resistivity_times_mean_free_path_along_best_axis_1e-16_ohm_m2": 19.1, "resistivity_times_mean_free_path_along_worst_axis_1e-16_ohm_m2": 50.9}, "ground_state": {"method": "r²SCAN", "program": "dft", "energy_above_hull_meV_per_atom": 9, "magnetic_order": "none"}, "notes_on_the_results": {"notes": ["The plasma frequency is 3.86 eV along b, 3.16 at 8° from a and 2.17 at 8° from the normal to the ab plane, with a root mean square of 3.14. On their own k-mesh, these sums have 0.32 states per eV and atom at the Fermi level.", "The resistivity times λ is 19.1 × 10⁻¹⁶ Ω m² along b, 25.1 at 4° from a and 50.9 at 4° from the normal to the ab plane, with a harmonic mean of 26.8."]}, "run_times": {"this_property": ["r²SCAN single point with band energies, 5 runs (10 atoms, 240 k-points): from 14 s (bands at 128 k-points) to 30 s (bands at 320 k-points) on 16 vCPUs (AMD EPYC), summing to 1.9 min.", "BoltzTraP2, band interpolation and Boltzmann transport, 3 runs (10 atoms, 4 bands): from 3 s (128 irreducible k-points) to 5 s (707 irreducible k-points) on 4 vCPUs (AMD EPYC), summing to 12 s.", "Together these used 32 vCPU-minutes."]}}